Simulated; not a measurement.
{"formula": "Dy5Ge3B", "space_group": "P6_3/mcm", "property": "electric field gradients and quadrupole couplings", "method": {"name": "r²SCAN", "program": "our DFT code", "known_error": "In our tests on 74 crystals, 83 quadrupole couplings of various elements lay typically 10% from the measured ones, and within 25% four times in five, though small ones can be far off."}, "notes": ["The gradients are for atoms at rest. Vzz is the tensor's principal value of largest size. A coupling is the size of eQVzz/h, for the isotope's tabulated quadrupole moment Q (Stone, IAEA, INDC(NDS)-0833, 2021). A site's number counts its element's sites in the structure's order.", "In our tests on five metals of lanthanides with 4f in the core, each relaxed in both codes, our DFT code's and VASP's gradients at atoms other than the lanthanide and Pt differed by up to a quarter, and small ones and their asymmetries by more.", "Any hyperfine field from the 4f moments of Dy is left out.", "The remaining notes are on the crystal's structure and ground state.", "Dy is calculated as trivalent, with its 4f electrons held in the core, so their moment and levels are left out. Its PAW file is pslibrary's, regenerated with an added f projector that was set by agreement with VASP."], "caution": "Some of these results are doubtful; see the notes after them.", "values": {"sites": {"Dy1": {"Vzz_1e21_V_per_m2": null}, "Dy2": {"Vzz_1e21_V_per_m2": null}, "Ge": {"Vzz_1e21_V_per_m2": 8.6, "asymmetry": 0.28, "isotope": "73Ge", "quadrupole_coupling_size_MHz": 40.8, "highest_NQR_line_MHz": 6.75}, "B": {"Vzz_1e21_V_per_m2": 0.59, "asymmetry": 0.0, "Vzz_axis": "along c", "isotope": "11B", "quadrupole_coupling_size_MHz": 0.579, "highest_NQR_line_MHz": 0.29}}}, "structure": {"cell": {"a": 8.559, "c": 6.409}, "sites": [["Dy", "4d", "1/3", "2/3", 0], ["Dy", "6g", 0.2366, 0, 0.25], ["Ge", "6g", 0.5992, 0, 0.25], ["B", "2b", 0, 0, 0]], "relaxed_in": "r²SCAN", "starting_structure": "a calculated one from the Materials Project"}, "ground_state": {"method": "r²SCAN", "program": "our DFT code", "energy_above_hull_meV_per_atom": 152, "magnetic_order_without_4f_moments": "none"}, "notes_on_the_results": {"notes": ["In 10²¹ V/m², Vzz comes out as +2.73 (asymmetry 0.00) at Dy1 and −11.3 (asymmetry 0.22) at Dy2. That isn't given as a value, since the 4f electrons are frozen as a round shell, which leaves out their own gradient.", "By Löwdin's projections, B's p orbital along the axis of Vzz holds 0.75 electrons, and the two across it 0.86 each on average. These counts move charge from anions to cations, so they compare only between sites with like neighbours, and to about 0.03 electron. In our tests an imbalance of under 0.2 electron followed the gradient poorly.", "At Ge, a coarser mesh of k-points may change the gradient by up to a quarter, or by 0.04 × 10²¹ V/m² where it is small."]}, "run_times": {"this_property": ["Our DFT code, r²SCAN single point with electric field gradients, 2 runs (18 atoms): 15 s (288 k-points) and 20 s (640 k-points) on 16 vCPUs (AMD EPYC).", "Our DFT code, r²SCAN single point (18 atoms, 288 k-points): 21 s on 16 vCPUs (AMD EPYC).", "Together these used 15 vCPU-minutes."]}}